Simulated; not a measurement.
{"series": "Core levels after adsorption of compounds of Zr on amorphous SiO₂ with 4.1 Si–CH₃ per nm²", "what_changes": "the ligands", "about": "These values are gathered from the members' own records, and the series may have further members that aren't given here. A pair of members is compared in the methods that have both. The methods disagree on it if two put it in opposite orders, each by more than any stated margin, and it's otherwise too close to tell if one is within that margin. Signs are counted likewise. A percentage is null where the mean size is within the margin. Agreement between methods doesn't show that they're right.", "quantities": [{"quantity": "Zr 3d5/2 binding energy from the clean face's vacuum level, in eV", "methods_and_checks": ["Plane-wave PAW DFT in VASP 6.6.1, as the difference of total energies with and without a core hole, corrected on a surface for the hole's periodic images. Each functional takes the same structure, which r²SCAN+rVV10 in our DFT code relaxed, mostly from a learned potential's proposal. Each element's binding energies are tied to one measured line, so the functionals' agreement on their size shows little, and it's their changes between members that test them. The runs have a frozen core, and on our test molecules r²SCAN's 2p shifts of Al, Si, P and S were on average 6 to 7% larger than all-electron PySCF's, by up to 0.6 eV, and some metals' were off by as large a share or more. A small shift whose initial- and final-state parts nearly cancel can be off by a larger one. A member with unlike atoms of an element gives the sort that its note names. Unless the quantity names an element, that atom can be of another element from one member to the next, as the one that binds comes first. Outside metals each face has its own zero, its vacuum level, so a change of binding energy between faces includes that of their potentials, and spectra wouldn't show it as it stands. Members can differ in their site and coverage, and their own records have the known errors."], "members": [{"member": "ZrCl4", "note": "3d5/2 of Zr in ZrCl4, bonded to 4 Cl, and to 2 O of the surface; its sort is unchecked against measurements", "r²SCAN": 187.39, "HSE06": 187.41, "PBEsol": 186.94}, {"member": "Zr(NMe2)4", "note": "3d5/2 of Zr in Zr(NMe2)4 (which has no bond to the surface), bonded to 4 N; its sort is unchecked against measurements", "r²SCAN": 184.55, "HSE06": 184.55, "PBEsol": 184.23}, {"member": "ZrCp(NMe2)3", "note": "3d5/2 of Zr in ZrCp(NMe2)3 (which has no bond to the surface), bonded to 3 N and 5 C; its sort is unchecked against measurements", "r²SCAN": 184.78, "HSE06": 184.74, "PBEsol": 184.46}, {"member": "Zr(NEtMe)4", "note": "3d5/2 of Zr in Zr(NEtMe)4 (which has no bond to the surface), bonded to 4 N; its sort is unchecked against measurements", "r²SCAN": 184.51, "HSE06": 184.51, "PBEsol": 184.19}], "agreement": {"margin": 0.1, "all methods": {"on_each_member's_sign": {"agree": 4, "disagree": 0}, "on_each_pair's_order": {"agree": 5, "disagree": 0, "too_close_to_tell": 1}}, "HSE06 against r²SCAN": {"on_each_member's_sign": {"agree": 4, "disagree": 0}, "on_each_pair's_order": {"agree": 5, "disagree": 0, "too_close_to_tell": 1}, "mean_difference": -0.005, "mean_absolute_difference_as_percent_of_the_mean_size": 0.0, "mean_absolute_difference_in_changes_between_members_as_percent_of_their_mean_size": 2.0}, "PBEsol against r²SCAN": {"on_each_member's_sign": {"agree": 4, "disagree": 0}, "on_each_pair's_order": {"agree": 5, "disagree": 0, "too_close_to_tell": 1}, "mean_difference": -0.352, "mean_absolute_difference_as_percent_of_the_mean_size": 0.2, "mean_absolute_difference_in_changes_between_members_as_percent_of_their_mean_size": 4.4}}}, {"quantity": "shift of the named atom's line from the free molecule's, in eV", "methods_and_checks": ["Plane-wave PAW DFT in VASP 6.6.1, as the difference of total energies with and without a core hole, corrected on a surface for the hole's periodic images. Each functional takes the same structure, which r²SCAN+rVV10 in our DFT code relaxed, mostly from a learned potential's proposal. Each element's binding energies are tied to one measured line, so the functionals' agreement on their size shows little, and it's their changes between members that test them. The runs have a frozen core, and on our test molecules r²SCAN's 2p shifts of Al, Si, P and S were on average 6 to 7% larger than all-electron PySCF's, by up to 0.6 eV, and some metals' were off by as large a share or more. A small shift whose initial- and final-state parts nearly cancel can be off by a larger one. A member with unlike atoms of an element gives the sort that its note names. Unless the quantity names an element, that atom can be of another element from one member to the next, as the one that binds comes first. Outside metals each face has its own zero, its vacuum level, so a change of binding energy between faces includes that of their potentials, and spectra wouldn't show it as it stands. Members can differ in their site and coverage, and their own records have the known errors."], "members": [{"member": "ZrCl4", "note": "3d5/2 of Zr in ZrCl4, bonded to 4 Cl, and to 2 O of the surface; counted from free ZrCl4's Zr bonded to 4 Cl; its sort is unchecked against measurements", "r²SCAN": -1.96, "HSE06": -1.94, "PBEsol": -2.02}, {"member": "Zr(NMe2)4", "note": "3d5/2 of Zr in Zr(NMe2)4 (which has no bond to the surface), bonded to 4 N; counted from free Zr(NMe2)4's Zr bonded to 4 N; its sort is unchecked against measurements", "r²SCAN": -0.67, "HSE06": -0.67, "PBEsol": -0.7}, {"member": "ZrCp(NMe2)3", "note": "3d5/2 of Zr in ZrCp(NMe2)3 (which has no bond to the surface), bonded to 3 N and 5 C; counted from free ZrCp(NMe2)3's Zr bonded to 3 N and 5 C; its sort is unchecked against measurements", "r²SCAN": -0.68, "HSE06": -0.66, "PBEsol": -0.73}, {"member": "Zr(NEtMe)4", "note": "3d5/2 of Zr in Zr(NEtMe)4 (which has no bond to the surface), bonded to 4 N; counted from free Zr(NEtMe)4's Zr bonded to 4 N; its sort is unchecked against measurements", "r²SCAN": -0.64, "HSE06": -0.64, "PBEsol": -0.68}], "agreement": {"margin": 0.1, "all methods": {"on_each_member's_sign": {"agree": 4, "disagree": 0}, "on_each_pair's_order": {"agree": 3, "disagree": 0, "too_close_to_tell": 3}}, "HSE06 against r²SCAN": {"on_each_member's_sign": {"agree": 4, "disagree": 0}, "on_each_pair's_order": {"agree": 3, "disagree": 0, "too_close_to_tell": 3}, "mean_difference": 0.01, "mean_absolute_difference_as_percent_of_the_mean_size": 1.0, "mean_absolute_difference_in_changes_between_members_as_percent_of_their_mean_size": 2.0}, "PBEsol against r²SCAN": {"on_each_member's_sign": {"agree": 4, "disagree": 0}, "on_each_pair's_order": {"agree": 3, "disagree": 0, "too_close_to_tell": 3}, "mean_difference": -0.045, "mean_absolute_difference_as_percent_of_the_mean_size": 4.6, "mean_absolute_difference_in_changes_between_members_as_percent_of_their_mean_size": 2.5}}}, {"quantity": "N 1s binding energy from the clean face's vacuum level, in eV", "methods_and_checks": ["Plane-wave PAW DFT in VASP 6.6.1, as the difference of total energies with and without a core hole, corrected on a surface for the hole's periodic images. Each functional takes the same structure, which r²SCAN+rVV10 in our DFT code relaxed, mostly from a learned potential's proposal. Each element's binding energies are tied to one measured line, so the functionals' agreement on their size shows little, and it's their changes between members that test them. The runs have a frozen core, and on our test molecules r²SCAN's 2p shifts of Al, Si, P and S were on average 6 to 7% larger than all-electron PySCF's, by up to 0.6 eV, and some metals' were off by as large a share or more. A small shift whose initial- and final-state parts nearly cancel can be off by a larger one. A member with unlike atoms of an element gives the sort that its note names. Unless the quantity names an element, that atom can be of another element from one member to the next, as the one that binds comes first. Outside metals each face has its own zero, its vacuum level, so a change of binding energy between faces includes that of their potentials, and spectra wouldn't show it as it stands. Members can differ in their site and coverage, and their own records have the known errors."], "members": [{"member": "Zr(NMe2)4", "note": "1s of N in Zr(NMe2)4 (which has no bond to the surface), bonded to 2 C and Zr; its sort is unchecked against measurements", "r²SCAN": 402.17, "HSE06": 402.21, "PBEsol": 402.3}, {"member": "ZrCp(NMe2)3", "note": "1s of N in ZrCp(NMe2)3 (which has no bond to the surface), bonded to 2 C and Zr; its sort is unchecked against measurements", "r²SCAN": 402.05, "HSE06": 402.07, "PBEsol": 402.2}, {"member": "Zr(NEtMe)4", "note": "1s of N in Zr(NEtMe)4 (which has no bond to the surface), bonded to 2 C and Zr; its sort is unchecked against measurements", "r²SCAN": 401.8, "HSE06": 401.82, "PBEsol": 401.93}], "agreement": {"margin": 0.1, "all methods": {"on_each_member's_sign": {"agree": 3, "disagree": 0}, "on_each_pair's_order": {"agree": 2, "disagree": 0, "too_close_to_tell": 1}}, "HSE06 against r²SCAN": {"on_each_member's_sign": {"agree": 3, "disagree": 0}, "on_each_pair's_order": {"agree": 3, "disagree": 0}, "mean_difference": 0.0267, "mean_absolute_difference_as_percent_of_the_mean_size": 0.0, "mean_absolute_difference_in_changes_between_members_as_percent_of_their_mean_size": 5.4}, "PBEsol against r²SCAN": {"on_each_member's_sign": {"agree": 3, "disagree": 0}, "on_each_pair's_order": {"agree": 2, "disagree": 0, "too_close_to_tell": 1}, "mean_difference": 0.137, "mean_absolute_difference_as_percent_of_the_mean_size": 0.0, "mean_absolute_difference_in_changes_between_members_as_percent_of_their_mean_size": 5.4}}}, {"quantity": "C 1s binding energy from the clean face's vacuum level, in eV", "methods_and_checks": ["Plane-wave PAW DFT in VASP 6.6.1, as the difference of total energies with and without a core hole, corrected on a surface for the hole's periodic images. Each functional takes the same structure, which r²SCAN+rVV10 in our DFT code relaxed, mostly from a learned potential's proposal. Each element's binding energies are tied to one measured line, so the functionals' agreement on their size shows little, and it's their changes between members that test them. The runs have a frozen core, and on our test molecules r²SCAN's 2p shifts of Al, Si, P and S were on average 6 to 7% larger than all-electron PySCF's, by up to 0.6 eV, and some metals' were off by as large a share or more. A small shift whose initial- and final-state parts nearly cancel can be off by a larger one. A member with unlike atoms of an element gives the sort that its note names. Unless the quantity names an element, that atom can be of another element from one member to the next, as the one that binds comes first. Outside metals each face has its own zero, its vacuum level, so a change of binding energy between faces includes that of their potentials, and spectra wouldn't show it as it stands. Members can differ in their site and coverage, and their own records have the known errors."], "members": [{"member": "Zr(NMe2)4", "note": "1s of C in Zr(NMe2)4 (which has no bond to the surface), bonded to 3 H and N; its sort is unchecked against measurements", "r²SCAN": 290.17, "HSE06": 290.2, "PBEsol": 290.12}, {"member": "ZrCp(NMe2)3", "note": "1s of C in ZrCp(NMe2)3 (which has no bond to the surface), bonded to 3 H and N; its sort is unchecked against measurements", "r²SCAN": 289.92, "HSE06": 289.93, "PBEsol": 289.86}, {"member": "Zr(NEtMe)4", "note": "1s of C in Zr(NEtMe)4 (which has no bond to the surface), bonded to 2 H, N and C; its sort is unchecked against measurements", "r²SCAN": 290.02, "HSE06": 290.06, "PBEsol": 290.0}], "agreement": {"margin": 0.1, "all methods": {"on_each_member's_sign": {"agree": 3, "disagree": 0}, "on_each_pair's_order": {"agree": 2, "disagree": 0, "too_close_to_tell": 1}}, "HSE06 against r²SCAN": {"on_each_member's_sign": {"agree": 3, "disagree": 0}, "on_each_pair's_order": {"agree": 2, "disagree": 0, "too_close_to_tell": 1}, "mean_difference": 0.0267, "mean_absolute_difference_as_percent_of_the_mean_size": 0.0, "mean_absolute_difference_in_changes_between_members_as_percent_of_their_mean_size": 12.0}, "PBEsol against r²SCAN": {"on_each_member's_sign": {"agree": 3, "disagree": 0}, "on_each_pair's_order": {"agree": 2, "disagree": 0, "too_close_to_tell": 1}, "mean_difference": -0.0433, "mean_absolute_difference_as_percent_of_the_mean_size": 0.0, "mean_absolute_difference_in_changes_between_members_as_percent_of_their_mean_size": 16.0}}}]}